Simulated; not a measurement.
{"formula": "Zr3Ti2Al4", "space_group": "C2/m", "property": "orbital make-up of the electronic states", "method": {"name": "r²SCAN, with Löwdin's projections of the states", "program": "our DFT code", "known_error": "In our tests on 61 crystals, our DFT code and VASP agreed within 0.05 eV on a centre and 1 point on a share nine times in ten, but another choice of orbitals often changes a share by 10 to 60% of itself, and typically moves a centre by 0.1 eV, or by 0.3 for an early metal's d and 0.7 for a metal's p."}, "notes": ["Our DFT code projects the states on free atoms' orbitals, made orthogonal by Löwdin's method, and our own script averages over energy, so counts and shares are approximate.", "A shell's centre is the mean energy of the middle 80% of its filled states, over all its element's atoms, and its marks are the means around their 10% and 90% points. Its count includes its share of the bonds, so a formally empty shell has one too.", "Energies are from the Fermi level, and states are counted down to −17 eV. A shell may have gaps between its marks, so its centre is a mean and needn't be a level. Weight in a distant band can pull a mark far out, and the centre too.", "Densities of states are of both spins, and are converged to about 5%, except beside narrow peaks and in dips. Those at the Fermi level are averaged over about 0.1 eV, so beside a steep edge they take in its tail.", "The rest of the states lies in shells that aren't named, such as most elements' outer s, or in no orbital, as between the atoms. Most metals' empty p shells aren't projected on, so their neighbours' counts and shares take in part of that weight."], "caution": "The crystal's structure or ground state is in some doubt; see the notes after the results.", "structure": {"cell": {"a": 10.275, "b": 4.504, "c": 8.54, "beta": 121.24}, "sites": [["Zr", "2a", 0, 0, 0], ["Zr", "4i", 0.3406, 0, 0.3249], ["Ti", "4i", 0.3538, 0, 0.6837], ["Al", "4i", 0.0476, 0, 0.3818], ["Al", "4i", 0.2929, 0, 0.9553]], "relaxed_in": "r²SCAN", "starting_structure": "a calculated one from the Alexandria database"}, "values": {"filled_shells": {"Zr 4d": {"electrons_per_atom": 3.2, "centre_eV": -1.71, "lower_mark_eV": -4.4, "upper_mark_eV": -0.4}, "Ti 3d": {"electrons_per_atom": 2.9, "centre_eV": -1.2, "lower_mark_eV": -3.2, "upper_mark_eV": -0.3}, "Al 3p": {"electrons_per_atom": 2.4, "centre_eV": -2.5, "lower_mark_eV": -5.6, "upper_mark_eV": -0.7}}, "states_at_the_fermi_level_per_eV_per_atom": 0.52, "mean_states_per_eV_per_atom_in_ranges_from_the_fermi_level": {"−1.5 to 0 eV": 0.88, "−0.3 to 0 eV": 0.57, "0 to 0.3 eV": 0.62, "0 to 1.5 eV": 0.71}, "shares_at_the_fermi_level_percent": {"Ti 3d": 46, "Zr 4d": 35, "Al 3p": 13, "the rest": 7}, "states_at_the_fermi_level_per_eV_per_atom_of_its_element": {"Zr 4d": 0.54, "Ti 3d": 1.07, "Al 3p": 0.15}}, "ground_state": {"method": "r²SCAN", "program": "our DFT code", "energy_above_hull_meV_per_atom": 98, "magnetic_order": "antiferromagnetic"}, "notes_on_the_results": {"notes": ["Within 1.5 eV of the Fermi level the density of states, per eV and atom and averaged over about 0.1 eV, is highest (1.14) at −0.70 eV. It stays above half of that from −2.58 to −0.12 eV, which reaches beyond those 1.5 eV. Within 1.5 eV of the Fermi level it is lowest (0.50) at −0.05 eV.", "The remaining notes are on the crystal's structure and ground state.", "Only some starts reach its moments, and DFT often gives such a metal moments that the real one lacks, so this one's may not be real."]}, "run_times": {"this_property": ["Our DFT code, r²SCAN single point with density of states (18 atoms, 256 k-points, 1,575-point k-mesh for the density of states, spin-polarised): 2.4 min on 16 vCPUs (AMD EPYC)."]}}